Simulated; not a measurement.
{"formula": "TlBC4N4", "space_group": "I4_1/a", "property": "relaxed structure and formation energy", "method": {"name": "r²SCAN", "program": "our DFT code", "known_error": "On compounds other than oxides and halides in our tests, it missed measured formation enthalpies by 0.06 eV per atom and volumes by 1.6% on average. Its competing phases and elements may have used any of our builds. Put on one zero, their energies agreed within 0.13 meV per atom in nine of ten, but about one magnetic run in fifty ended in another state."}, "notes": ["A learned potential took the relaxation's first steps, and DFT finished it. No distortion of lower symmetry was looked for, except any that an order of spins or orbitals brings, so the crystal may be unstable against one.", "The values with spin–orbit coupling rest on a further run, with no atom moved. All the others leave it out. In our tests on six compounds, our DFT code and VASP differed by 0.01 eV per atom on average in the coupling's effect on the formation energy.", "The hull is built from a list of measured and predicted phases of these elements, in the same method. Most of those were relaxed by a learned potential and then loosely by DFT, which in a few left the potential's cell as it was.", "Without spin–orbit coupling, which lowers free atoms of Tl, Pb, Bi and Po, the cohesive energy is too high.", "Our list of phases has no other structure of this formula, so none was compared.", "The gap in r²SCAN is typically 20 to 30% too narrow, by our tests.", "With spin–orbit coupling a gap in r²SCAN is usually too narrow, so it needn't be nearer the real one than the gap without."], "values": {"formation_energy_eV_per_atom": 0.207, "energy_above_hull_meV_per_atom": 487, "cohesive_energy_eV_per_atom": 5.58, "band_gap_eV": 5.38, "gap_is_direct": false, "least_direct_gap_eV": 5.46, "density_g_per_cm3": 2.98, "volume_Å3_per_atom": 17.77, "magnetic_order": "none", "formation_energy_with_spin_orbit_eV_per_atom": 0.227, "band_gap_with_spin_orbit_eV": 5.16, "least_direct_gap_with_spin_orbit_eV": 5.24, "dimensions_of_bonding": 3, "is_polar": false, "nearest_neighbours_Å": {"C–N": 1.15, "B–C": 1.58, "Tl–N": 3.0}, "neighbours": {"Tl": "8 N (4 at 3.00 and 4 at 3.13 Å)", "B": "4 C at 1.58 Å", "C": "1 N at 1.15 Å and 1 B at 1.58 Å (N–C–B 178°)", "N": "1 C at 1.15 Å and 2 Tl at 3.00 and 3.13 Å"}, "lowest_mixture_of_other_formulas": [{"formula": "C", "share_of_atoms": 0.4}, {"formula": "N2", "space_group": "Pa-3", "share_of_atoms": 0.3, "formation_energy_eV_per_atom": -0.016, "structure_is_from": "the Materials Project"}, {"formula": "BN", "space_group": "P6_3/mmc", "share_of_atoms": 0.2, "formation_energy_eV_per_atom": -1.379, "structure_is_from": "the Materials Project"}, {"formula": "Tl", "share_of_atoms": 0.1}], "energy_above_that_mixture_meV_per_atom": 487}, "measured": ["Measured at an unlisted temperature: a = 7.064 Å and c = 14.679 Å (Inorganic Chemistry, 2005; COD 4308590). The relaxed volume is 3.0% smaller. In the measured cell, the relaxed fractional coordinates put every atom within 0.07 Å of its measured place.", "Measured: density 2.895 g/cm³ (tetragonal, calculated from X-ray cell)."], "structure": {"origin_choice": 2, "cell": {"a": 7.032, "c": 14.376}, "sites": [["Tl", "4a", 0, 0.25, 0.125], ["B", "4b", 0, 0.25, 0.625], ["C", "16f", 0.1102, 0.3997, 0.6874], ["N", "16f", 0.1929, 0.0102, 0.2692]], "relaxed_in": "r²SCAN", "before_relaxation": {"source": "a measured one from the Crystallography Open Database", "space_group": "I4_1/a", "origin_choice": 2, "cell": {"a": 7.064, "c": 14.679}, "sites": [["Tl", "4a", 0, 0.25, 0.125], ["B", "4b", 0, 0.25, 0.625], ["C", "16f", 0.1055, 0.4007, 0.6864], ["N", "16f", 0.1848, 0.0097, 0.271]]}}, "notes_on_the_results": {"notes": ["Through its 8 N, Tl shares edges with 4 Tl. That count leaves out B and C.", "The formation energy is relative to hcp Tl, α-rhombohedral B, graphite and N₂ molecules.", "The relaxed crystal is itself among the listed phases, one from the Materials Project, and the Materials Project or the COD lists a sample in its space group.", "No moments survive from a start with parallel spins.", "The band gap is indirect, from the zone-boundary point k = (0.5, 0.5, 0.5) to Γ. The least direct gap lies at Γ. Here k is in the reciprocal axes of the conventional cell."]}, "run_times": {"relaxation_and_ground_state": ["The learned potential PET-MAD, first guess at the structure, which DFT may not use (20 atoms): 11 s on 4 vCPUs (AMD EPYC).", "Our DFT code, r²SCAN single point (20 atoms, 32 k-points, spin-polarised): 3 s on one H100 GPU.", "Our DFT code, r²SCAN single point (20 atoms, 16 k-points): 5 s on 4 vCPUs (AMD EPYC).", "Our DFT code, r²SCAN relaxation, 2 runs (20 atoms): 12 s (128 k-points, 2 steps) and 18 s (32 k-points, 7 steps) on 4 vCPUs (Intel Xeon).", "Our DFT code, r²SCAN single point with band energies (20 atoms, 32 k-points, bands at 34 k-points): 7 s on 16 vCPUs (Intel Xeon).", "Our DFT code, r²SCAN single point with band energies (20 atoms, 32 k-points, bands at 7 k-points): 5 s on 4 vCPUs (Intel Xeon 6975P-C).", "Our DFT code, r²SCAN+SOC single point with band energies (20 atoms, 16 k-points, bands at 9 k-points): 24 s on 16 vCPUs (Intel Xeon).", "Our DFT code, r²SCAN+SOC single point with band energies (20 atoms, 16 k-points, with a search for the band edges over many further k-points): 3 s on one H100 GPU.", "Together these used 12 vCPU-minutes and 6 s of an H100."]}}